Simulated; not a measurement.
{"formula": "LaNi2Sn2", "space_group": "P4/nmm", "property": "surface energy and work function", "of": {"face": "(1 0 1)", "termination": "La, with NiSn at 0.98 Å beneath it as cut"}, "method": {"name": "r²SCAN on a slab", "program": "dft", "known_error": "In our r²SCAN tests, work functions were 0.2 eV too low on average and up to 0.7 (37 faces of 16 crystals), and five elements' mean surface energies within 21% of measurement; compounds' are untested."}, "notes": ["The slab has no spin, so any moment that Ni would take up at the face is left out.", "The surface stress is rough: in our test on one face of a metal, it went from 0.8 to 1.9 N/m with the mesh and the thickness.", "The cut parts a slightly buckled plane of atoms, and a face that ends in the whole plane can have very different values.", "The cut breaks 20.1 La–Sn (3.37 to 3.46 Å), 12.1 La–Ni (3.31 to 3.44 Å), 8.1 Ni–Sn (2.56 to 2.58 Å) and 4.0 Sn–Sn (3.16 Å) bonds per nm², for the two new faces together.", "The slab is bare and stoichiometric. A learned potential (PET-OMat) chose its cut and starting positions, from which r²SCAN relaxed it, with its middle held. A reconstruction may have been missed, and no other thickness was tried.", "The values leave out spin–orbit coupling."], "values": {"surface_energy_J_per_m2": 1.27, "work_function_eV": 3.21, "tensile_surface_stress_averaged_over_directions_N_per_m": 1.5, "outer_atoms_move_out_from_slab_middle_A": {"La": -0.35}}, "structure": {"origin_choice": 2, "cell": {"a": 4.469, "c": 10.17}, "sites": [["La", "2c", 0.25, 0.25, 0.2396], ["Ni", "2a", 0.75, 0.25, 0], ["Ni", "2c", 0.25, 0.25, 0.6266], ["Sn", "2b", 0.75, 0.25, 0.5], ["Sn", "2c", 0.25, 0.25, 0.8767]], "relaxed_in": "r²SCAN", "starting_structure": "a calculated one from the Materials Project", "slab": {"atoms": 30, "thickness_A": 12.3, "surface_cell": {"a": 4.47, "b": 11.11, "gamma": 90.0}}}, "ground_state": {"method": "r²SCAN", "program": "dft", "energy_above_hull_meV_per_atom": 0, "magnetic_order": "none"}, "run_times": {"this_property": ["The learned potential PET-OMat, first guess at the structure, which DFT may not use (10 atoms): 12 s on 4 vCPUs (AMD EPYC).", "The learned potential PET-OMat, screening and relaxations of candidate slabs, 3 runs (at most 112 atoms): from 48 s (1 face) to 3.8 min (13 faces) on 16 vCPUs, summing to 5.8 min.", "r²SCAN relaxation in a fixed cell, 3 runs (cell with vacuum): from 23 s (20 atoms, 81 k-points, 4 steps) to 81 s (30 atoms, 36 k-points, 5 steps) on 16 vCPUs (AMD EPYC), summing to 2.6 min.", "r²SCAN single point, 6 runs: from 16 s (10 atoms, 1,183 k-points) to 52 s (30 atoms, 65 k-points, cell with vacuum) on 16 vCPUs (AMD EPYC), summing to 3.5 min.", "Together these used 3.2 vCPU-hours.", "These runs were for 3 cuts of its faces together."]}}